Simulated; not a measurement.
{"formula": "Sr2Rh4Sn3Ge", "space_group": "P-4m2", "property": "orbital make-up of the electronic states", "method": {"name": "r²SCAN, with Löwdin's projections of the states", "program": "our DFT code", "known_error": "In our tests on 61 crystals, our DFT code and VASP agreed within 0.05 eV on a centre and 1 point on a share nine times in ten, but another choice of orbitals often changes a share by 10 to 60% of itself, and typically moves a centre by 0.1 eV, or by 0.3 for an early metal's d and 0.7 for a metal's p."}, "notes": ["Our DFT code projects the states on free atoms' orbitals, made orthogonal by Löwdin's method, and our own script averages over energy, so counts and shares are approximate.", "A shell's centre is the mean energy of the middle 80% of its filled states, over all its element's atoms, and its marks are the means around their 10% and 90% points. Its count includes its share of the bonds, so a formally empty shell has one too.", "Energies are from the Fermi level, and states are counted down to −12 eV, or −17 for Sn 5s, Sn 5p, Ge 4s and Ge 4p. A shell may have gaps between its marks, so its centre is a mean and needn't be a level. Weight in a distant band can pull a mark far out, and the centre too.", "Densities of states are of both spins, and are converged to about 5%, except beside narrow peaks and in dips. Those at the Fermi level are averaged over about 0.1 eV, so beside a steep edge they take in its tail.", "The rest of the states lies in shells that aren't named, such as most elements' outer s, or in no orbital, as between the atoms. Most metals' empty p shells aren't projected on, so their neighbours' counts and shares take in part of that weight.", "The empty d shell of Sr is projected on for the shares, and not for the counts.", "The d shell of Sr is wide enough to take in part of the neighbours' states, so its weight at the Fermi level can be too high.", "These states are calculated without spin–orbit coupling, which would split Sn 5p."], "values": {"filled_shells": {"Rh 4d": {"electrons_per_atom": 8.6, "centre_eV": -2.42, "lower_mark_eV": -4.0, "upper_mark_eV": -1.2}, "Sn 5s": {"electrons_per_atom": 1.4, "centre_eV": -7.86, "lower_mark_eV": -9.0, "upper_mark_eV": -3.8}, "Sn 5p": {"electrons_per_atom": 2.8, "centre_eV": -3.06, "lower_mark_eV": -4.8, "upper_mark_eV": -0.6}, "Ge 4s": {"electrons_per_atom": 1.5, "centre_eV": -8.74, "lower_mark_eV": -10.2, "upper_mark_eV": -3.9}, "Ge 4p": {"electrons_per_atom": 2.8, "centre_eV": -3.12, "lower_mark_eV": -6.0, "upper_mark_eV": -0.5}}, "states_at_the_fermi_level_per_eV_per_atom": 0.47, "mean_states_per_eV_per_atom_in_ranges_from_the_fermi_level": {"−1.5 to 0 eV": 0.55, "−0.3 to 0 eV": 0.5, "0 to 0.3 eV": 0.53, "0 to 1.5 eV": 0.51}, "shares_at_the_fermi_level_percent": {"Rh 4d": 37, "Sn 5p": 25, "Sr 4d": 17, "Ge 4p": 12, "Sn 5s": 3, "Ge 4s": 1, "the rest": 6}, "states_at_the_fermi_level_per_eV_per_atom_of_its_element": {"Sr 4d": 0.39, "Rh 4d": 0.44, "Sn 5s": 0.043, "Sn 5p": 0.39, "Ge 4s": 0.038, "Ge 4p": 0.56}}, "structure": {"cell": {"a": 4.492, "c": 10.614}, "sites": [["Sr", "2g", 0, 0.5, 0.2517], ["Rh", "1a", 0, 0, 0], ["Rh", "1b", 0.5, 0.5, 0], ["Rh", "2g", 0, 0.5, 0.621], ["Sn", "1c", 0.5, 0.5, 0.5], ["Sn", "2g", 0, 0.5, 0.8715], ["Ge", "1d", 0, 0, 0.5]], "relaxed_in": "r²SCAN", "starting_structure": "a calculated one from the Alexandria database"}, "ground_state": {"method": "r²SCAN", "program": "our DFT code", "energy_above_hull_meV_per_atom": 56, "magnetic_order": "none"}, "notes_on_the_results": {"notes": ["Within 1.5 eV of the Fermi level the density of states, per eV and atom and averaged over about 0.1 eV, is highest (1.28) at the lower end of that range. Within 1.5 eV of the Fermi level it is lowest (0.39) at the upper end of that range."]}, "run_times": {"this_property": ["Our DFT code, r²SCAN single point with density of states, 2 runs (10 atoms, 256 k-points, 1,575-point k-mesh for the density of states): 41 to 44 s each on 16 vCPUs (AMD EPYC).", "Of these, the runs added for the analysis of the shells (methods run: r²SCAN) used 12 vCPU-minutes.", "Of these, the runs added for the analysis of the Fermi level (methods run: r²SCAN) used 11 vCPU-minutes.", "A calculation may also rest on runs that weren't added for it."]}}